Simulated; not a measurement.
{"formula": "AgCuPtO4", "space_group": "C2/m", "property": "relaxed structure and formation energy", "method": {"name": "r²SCAN", "program": "our DFT code", "known_error": "On oxides and halides in our tests, it missed measured formation enthalpies by 0.07 eV per atom and volumes by 1% on average. Its competing phases and elements may have used any of our builds. Put on one zero, their energies agreed within 0.13 meV per atom in nine of ten, but about one magnetic run in fifty ended in another state."}, "notes": ["A learned potential took the relaxation's first steps, and DFT finished it. No distortion of lower symmetry was looked for, except any that an order of spins or orbitals brings, so the crystal may be unstable against one.", "The values with spin–orbit coupling rest on a further run, with no atom moved and the spins started along c. All the others leave it out. In our tests on six compounds, our DFT code and VASP differed by 0.01 eV per atom on average in the coupling's effect on the formation energy.", "The hull is built from a list of measured and predicted phases of these elements, in the same method. Most of those were relaxed by a learned potential and then loosely by DFT, which in a few left the potential's cell as it was.", "In our tests the cohesive energies of 22 transition metals missed by 0.4 eV per atom on average, and a compound carries its elements' errors in proportion.", "A label such as Cu1 counts that element's sites, in the structure's order.", "The formation energy is relative to fcc Ag, fcc Cu, fcc Pt and O₂ molecules.", "Our list of phases has no other structure of this formula, so none was compared.", "r²SCAN binds monovalent Cu in oxides too weakly against divalent Cu and the metal, by about 0.1 eV for each Cu atom in our test against measurement. So it makes Cu₂O unstable against CuO and Cu, though the real one is stable.", "Without a U, r²SCAN can turn an insulating oxide or halide with moments into a metal.", "r²SCAN can give a metal moments that are too large, or that the real one lacks, and can choose the wrong order."], "caution": "Some of these results are doubtful; see the notes after them.", "structure": {"cell": {"a": 10.533, "b": 6.314, "c": 5.823, "beta": 119.67}, "sites": [["Ag", "4i", 0.4107, 0, 0.6207], ["Cu", "2a", 0, 0, 0], ["Cu", "2c", 0, 0, 0.5], ["Pt", "4e", 0.25, 0.25, 0], ["O", "4i", 0.2229, 0, 0.1932], ["O", "4i", 0.274, 0, 0.8089], ["O", "8j", 0.0341, 0.2, 0.7651]], "relaxed_in": "r²SCAN", "before_relaxation": {"source": "a calculated one from the Alexandria database", "space_group": "Imma", "cell": {"a": 5.702, "b": 6.336, "c": 9.78}, "sites": [["Ag", "4e", 0, 0.25, 0.6708], ["Cu", "4c", 0.25, 0.25, 0.25], ["Pt", "4a", 0, 0, 0], ["O", "8h", 0, 0.0505, 0.2055], ["O", "8i", 0.2254, 0.25, 0.9936]]}}, "values": {"formation_energy_eV_per_atom": -0.548, "energy_above_hull_meV_per_atom": 12, "cohesive_energy_eV_per_atom": 3.95, "band_gap_eV": 0.0, "states_at_fermi_level_per_eV_per_atom": 0.17, "unenhanced_sommerfeld_coefficient_mJ_per_K2_per_mol_of_atoms": 0.41, "density_g_per_cm3": 8.5, "volume_Å3_per_atom": 12.02, "magnetic_order": "antiferromagnetic", "kind_of_order_is_decided_in_this_method": true, "net_moment_μB_per_formula_unit": 0.0, "formation_energy_with_spin_orbit_eV_per_atom": -0.56, "band_gap_with_spin_orbit_eV": 0.0, "states_at_fermi_level_with_spin_orbit_per_eV_per_atom": 0.18, "dimensions_of_bonding": 3, "is_polar": false, "nearest_neighbours_Å": {"Cu–O": 1.89, "Pt–O": 2.02, "Ag–O": 2.2}, "neighbours": {"Ag": "4 O (1 at 2.20, 2 at 2.21 and 1 at 2.29 Å) and 1 Ag at 2.85 Å [AgO₄, with angles of 97, 103, 116 and 118°]", "Cu1": "6 O (4 at 2.02 and 2 at 2.04 Å) [CuO₆ octahedron, angles 77 to 103°]", "Cu2": "6 O (4 at 1.89 and 2 at 2.53 Å) [CuO₄ square, angles 84 to 96°]", "Pt": "6 O (4 at 2.02 and 2 at 2.04 Å) [PtO₆ octahedron, angles 78 to 102°]", "O1": "2 Pt at 2.04 Å, 1 Cu at 2.04 Å and 1 Ag at 2.29 Å", "O2": "2 Pt at 2.02 Å, 1 Ag at 2.20 Å and 1 Cu at 2.53 Å", "O3": "2 Cu at 1.89 and 2.02 Å, 1 Pt at 2.02 Å and 1 Ag at 2.21 Å"}, "shortest_distances_of_other_pairs_Å": {"Cu–Cu": 2.91, "Cu–Pt": 3.07, "Pt–Pt": 3.16, "Ag–Cu": 3.46, "Ag–Pt": 3.51}, "lowest_mixture_of_other_formulas": [{"formula": "AgCuO2", "space_group": "P6_3/mmc", "share_of_atoms": 0.571, "formation_energy_eV_per_atom": -0.511}, {"formula": "PtO2", "space_group": "Pnnm", "share_of_atoms": 0.429, "formation_energy_eV_per_atom": -0.625, "structure_is_from": "the Materials Project"}], "energy_above_that_mixture_meV_per_atom": 12}, "notes_on_the_results": {"notes": ["The states at the Fermi level are averaged over about 0.1 eV. Its bands overlap so little that this average may be what gives it most of them, so they and the Sommerfeld coefficient are only rough.", "The crystal's relaxation began in space group Imma with 14 atoms in the primitive cell, and didn't keep that symmetry.", "Through its 4 O, Ag shares corners with 6 Cu and 6 Pt. Through its 6 O, each Cu shares edges with 2 Cu and 4 Pt, and corners with 6 Ag. Through its 6 O, Pt shares edges with 4 Cu and 2 Pt, and corners with 6 Ag.", "The AgCuO₂ in the mixture lies 28 meV per atom below a measured form, which is in space group C2/m (COD 1509290).", "Against the structure on which the magnetic orders were first compared, the lowest one's relaxation strains the crystal by up to 3.4% and shifts atoms by up to 0.24 Å.", "It has no gap, as the valence and conduction bands overlap, by at least 0.03 eV.", "With spin–orbit coupling it has no gap, as the valence and conduction bands overlap by at least 0.02 eV. Without it there is none, as they overlap by at least 0.03 eV. The two overlaps come from different k-points, so a change in them needn't all be the coupling's."]}, "run_times": {"relaxation_and_ground_state": ["The learned potential PET-MAD, first guess at the structure, which DFT may not use (14 atoms): 13 s on 4 vCPUs (AMD EPYC).", "Our DFT code, r²SCAN single point, 12 runs (14 atoms): from 12 s (180 k-points, light settings) to 21 s (180 k-points, spin-polarised, light settings) on 4 vCPUs (AMD EPYC), summing to 3.4 min.", "Our DFT code, r²SCAN single point, 20 runs (spin-polarised): from 6 s (14 atoms, 216 k-points, light settings) to 47 s (28 atoms, 288 k-points) on 16 vCPUs (AMD EPYC), summing to 7.6 min.", "Our DFT code, r²SCAN relaxation, 10 runs (spin-polarised): from 22 s (14 atoms, 240 k-points, 6 steps) to 2.5 min (28 atoms, 120 k-points, 12 steps) on 16 vCPUs (AMD EPYC), summing to 8.6 min.", "Our DFT code, r²SCAN single point, 4 runs (spin-polarised, light settings): from 39 s (14 atoms, 180 k-points) to 94 s (28 atoms, 108 k-points) on 16 vCPUs (AMD EPYC), summing to 3.7 min.", "Our DFT code, r²SCAN single point with band energies, 2 runs (28 atoms, 288 k-points, spin-polarised): 59 s (bands at 38 k-points) and 81 s (bands at 202 k-points) on 16 vCPUs (AMD EPYC).", "Our DFT code, r²SCAN single point with density of states (28 atoms, 64 k-points, 512-point k-mesh for the density of states, spin-polarised): 77 s on 16 vCPUs (AMD EPYC).", "Our DFT code, r²SCAN+SOC single point with density of states (28 atoms, 64 k-points, 512-point k-mesh for the density of states): 18 min on 16 vCPUs (AMD EPYC).", "Our DFT code, r²SCAN+SOC single point with band energies (28 atoms, 64 k-points, bands at 13 k-points): 4.3 min on 16 vCPUs (AMD EPYC).", "Together these used 12 vCPU-hours."]}}